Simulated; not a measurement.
{"formula": "K4La3CeS8", "space_group": "R-3m", "property": "refractive index and optical absorption", "method": {"name": "r²SCAN+rVV10 by independent particles, moved to HSE06's gap, without excitons, local fields, phonons or spin–orbit coupling", "program": "dft", "known_error": "We have no test on magnets, and in our tests on 54 other crystals with direct gaps over 1.2 eV, it missed the refractive index measured below the gap by 3% on average."}, "notes": ["Spin–orbit coupling, which is left out, splits a partly filled f shell, and may change the gap and this spectrum markedly.", "The onsets share the error of HSE06's gap. We have no test on such magnets, and in our tests on 44 magnetic insulators of 3d metals HSE06 missed the measured gap by 0.7 eV on average.", "The remaining notes are on the crystal's structure and ground state.", "r²SCAN leaves the 4f electron of trivalent Ce at the Fermi level, which can make an insulator a metal. A partly filled 4f shell has several states in r²SCAN, and a calculation can end in one that is up to 0.1 eV per atom above the lowest.", "r²SCAN+rVV10 can choose the wrong magnetic order, or give one to a crystal that really has none."], "caution": "Some of these results are doubtful; see the notes after them.", "structure": {"cell": {"a": 8.518, "c": 21.764}, "sites": [["K", "3a", 0, 0, 0], ["K", "9e", 0.5, 0, 0], ["La", "9d", 0.5, 0, 0.5], ["Ce", "3b", 0, 0, 0.5], ["S", "6c", 0, 0, 0.2375], ["S", "18h", 0.1654, 0.8346, 0.5705]], "relaxed_in": "r²SCAN+rVV10", "starting_structure": "a calculated one from the Alexandria database"}, "values": {"refractive_index_at_long_wavelengths": 1.99, "electronic_permittivity": 3.95, "refractive_index_at_589_nm": 2.04, "refractive_index_at_589_nm_by_polarisation": {"across c": 2.07, "along c": 1.97}, "birefringence_at_long_wavelengths": 0.095, "birefringence_at_589_nm": 0.107, "abbe_number": 27, "onset_of_direct_absorption_at_1_per_μm_eV": 5.31, "onset_above_band_gap_eV": 2.26, "onset_of_direct_absorption_at_10_per_μm_eV": 5.4, "direct_absorption_at_589_nm_per_μm": 0, "efficiency_of_an_ideal_solar_cell_0.5_μm_thick_by_direct_absorption_percent": 1.4}, "ground_state": {"method": "r²SCAN+rVV10", "program": "dft", "energy_above_hull_meV_per_atom": 0, "magnetic_order": "ferromagnetic", "kind_of_order_is_decided_in_this_method": false}, "notes_on_the_results": {"notes": ["Every transition is moved up by 2.14 eV, which makes the least direct gap 3.05 eV, as in HSE06. That is also its band gap. The calculated cell is nearly 4 copies of a smaller one, whose bands it folds together, so the least direct gap here may be an indirect gap of that smaller cell.", "The transition across r²SCAN+rVV10's least direct gap, at Γ in this cell's folded zone, is weak: its Kane energy 2|p|²/m is 0.03 eV, as a mean over polarisations (0.04 across c and 0.02 along c). That is summed over the 3 transitions within about 0.03 eV of the lowest. The first transition at that point whose mean Kane energy is 1 eV or more lies 2.29 eV higher.", "Direct absorption that is under 1 per μm, but can still matter in a thick piece, begins at the least direct gap of 3.05 eV.", "Some polarisation reaches 1 per μm at 3.94 eV, but from 4.07 to 5.30 eV none does, and only at 5.32 eV do they all. By axis, it is first reached at 3.94 eV across c and 5.32 eV along c. In between, the strongest absorption falls back to 0.05 per μm, at 4.87 eV.", "Up to 10 eV, the mean ε₂, smoothed by 0.1 eV, has peaks of 5.2 at 6.1 eV, 5.4 at 6.9 eV and 7.3 at 8.8 eV.", "Sunlight (AM1.5G) offers 1.6 mA/cm² above the band gap of 3.05 eV, of which a film 500 nm thick on a mirror, with no reflection at its front, absorbs 0.6. With only the radiative loss of a perfect absorber with that gap, a film's efficiency would be 1.4%. That is as uncertain as the absorption near the edge.", "The shift exceeds the gap that it corrects, so the strength of the absorption near the edge is uncertain. Where that absorption is strong, the index is uncertain too, even at long wavelengths. In a magnet one shift for all transitions is crude, and those within an ion's own shell, which colour many such crystals, are missing. r²SCAN+rVV10 misplaces the f levels of La and Ce, so the transitions from or to them are unreliable.", "A weaker band lies below the main absorption, and the onset at 1 per μm may be either's.", "The remaining notes are on the crystal's structure and ground state.", "The magnetic order is undecided, since the lowest states are too close to rank with confidence. The spins lie 8.5 Å or more apart and hardly couple, so they would be paramagnetic at all but the lowest temperatures.", "Beside the open 4f shell of trivalent Ce, the gap in r²SCAN+rVV10 usually opens at the 4f levels, and one of this size was typically a third of HSE06's in our tests."]}, "run_times": {"this_property": ["HSE06 single point with band energies (16 atoms, 16 k-points, bands at 3 k-points, spin-polarised): 2.5 min on 16 vCPUs (AMD EPYC).", "r²SCAN+rVV10 single point with independent-particle optics, 2 runs (16 atoms, 128 k-points, spin-polarised): 71 s (1 k-point for the optics, 74 empty bands) and 12 min (129 empty bands, k·p interpolation between the k-points) on 16 vCPUs (Intel Xeon).", "Together these used 4.3 vCPU-hours."]}}